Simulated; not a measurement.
{"formula": "Rb3Nd2HoTe6", "space_group": "C2/m", "property": "effective masses", "method": {"name": "r²SCAN+rVV10 without spin–orbit coupling or phonons, as the bare bands' conductivity masses, averaged over each edge's carriers at 300 K", "program": "Our DFT code and BoltzTraP2 26.3.1", "known_error": "We have no test with 4f electrons in the core, and in our tests against HSE06 with spin–orbit coupling, r²SCAN's mean masses were 8% off for the electrons of 12 semiconductors and 13% off for the holes of nine, which were mostly too light."}, "notes": ["A carrier's mass is the harmonic mean over directions.", "The distance to the next band is the least at one k-point, among the states within 0.1 eV of the edge.", "Spin–orbit coupling on its heavy atoms can change the masses markedly.", "Real 4f levels, which are left out, can lie within the gap, and then take the place of a band edge.", "Coordinates of k are in the reciprocal axes of the conventional cell.", "The remaining notes are on the crystal's structure and ground state.", "Nd and Ho are calculated as trivalent, with their 4f electrons held in the core, so those moments and levels are left out. Their PAW files are pslibrary's, regenerated with an added f projector that was set by agreement with VASP.", "The ground state leaves out spin–orbit coupling, which may narrow its gap.", "The gap in r²SCAN+rVV10 is typically 20 to 30% too narrow, by our tests."], "values": {"electron_mass_mₑ": 0.5, "electron_masses_by_direction_mₑ": {"along b": 0.43, "along a": 0.43, "normal to the ab plane": 0.73}, "electron_density_of_states_mass_mₑ": 1.3, "effective_density_of_conduction_states_at_300_K_per_cm3": 3.9e+19, "conduction_bottom_at": "zone-boundary point k = (0, 1, 0)", "distance_to_the_next_conduction_band_eV": 0.19, "hole_mass_mₑ": 0.54, "hole_masses_by_direction_mₑ": {"along b": 0.39, "along a": 0.39, "normal to the ab plane": 2.4}, "hole_density_of_states_mass_mₑ": 1.0, "effective_density_of_valence_states_at_300_K_per_cm3": 2.7e+19, "valence_top_at": "Γ", "distance_to_the_next_valence_band_eV": 0.0}, "structure": {"cell": {"a": 7.898, "b": 13.68, "c": 8.845, "beta": 107.33}, "sites": [["Rb", "2a", 0, 0, 0], ["Rb", "4g", 0, 0.3304, 0], ["Nd", "4h", 0, 0.1663, 0.5], ["Ho", "2d", 0, 0.5, 0.5], ["Te", "4i", 0.2444, 0, 0.7064], ["Te", "8j", 0.2306, 0.3376, 0.7051]], "relaxed_in": "r²SCAN+rVV10", "starting_structure": "a calculated one from the Alexandria database"}, "ground_state": {"method": "r²SCAN+rVV10", "program": "our DFT code", "energy_above_hull_meV_per_atom": 3, "magnetic_order_without_4f_moments": "none"}, "notes_on_the_results": {"notes": ["Two bands meet at the valence top, to within 5 meV."]}, "run_times": {"this_property": ["Our DFT code, r²SCAN+rVV10 single point with band energies, 6 runs (12 atoms, 3×3×3 k-mesh): from 18 s (bands at 38 k-points) to 1.7 min (bands at 320 k-points) on 16 vCPUs (Intel Xeon), summing to 4.5 min.", "BoltzTraP2, band interpolation and Boltzmann transport (12 atoms, 6 bands, 779 irreducible k-points): 28 s on 4 vCPUs (AMD EPYC).", "Together these used 73 vCPU-minutes."]}}